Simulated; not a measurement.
{"formula": "Ba2NF", "space_group": "Fd-3m", "property": "spin–orbit splittings at the band edges", "method": {"name": "r²SCAN with spin–orbit coupling", "program": "dft", "known_error": "In our tests on 11 semiconductors with no atom heavier than tellurium, r²SCAN's split-off energies were typically 5% under the measured ones (in Carrier and Wei, arXiv:cond-mat/0403409), while its gaps are usually too narrow, and its spin splittings have had only one test against measurement (Sakano et al., arXiv:1205.3005)."}, "notes": ["The bands, and so the gap, were made self-consistent with spin–orbit coupling, with no atom moved.", "The crystal has an inversion, which with time reversal keeps every level twofold, so no band's spins are split."], "structure": {"origin_choice": 2, "cell": {"a": 11.356}, "sites": [["Ba", "32e", 0.2427, 0.2427, 0.2427], ["N", "16c", 0, 0, 0], ["F", "16d", 0.5, 0.5, 0.5]], "relaxed_in": "r²SCAN", "starting_structure": "a calculated one from the Open Quantum Materials Database"}, "values": {"r²SCAN_gap_without_the_coupling_eV": 1.02, "r²SCAN_gap_with_the_coupling_eV": 1.01, "valence_top_at": "Γ", "conduction_bottom_at": "Γ", "valence_spin_splitting_meV": 0, "valence_spin_splitting_coefficient_α_eV_Å": 0, "conduction_spin_splitting_meV": 0, "conduction_spin_splitting_coefficient_α_eV_Å": 0}, "ground_state": {"method": "r²SCAN", "program": "dft", "energy_above_hull_meV_per_atom": 0, "magnetic_order": "none"}, "notes_on_the_results": {"notes": ["Without the coupling, neither edge is a threefold level that lies clear of the other bands, so no split-off energy is given.", "The remaining notes are on the crystal's structure and ground state.", "At its size, the gap in r²SCAN is typically 20 to 40% too narrow, by our tests, and can be under half the real one."]}, "run_times": {"this_property": ["r²SCAN+SOC single point with band energies (16 atoms, 3×3×3 k-mesh, with a search for the band edges over many further k-points): 10 s on 16 vCPUs (AMD EPYC)."]}}